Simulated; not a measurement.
{"formula": "W4Mn", "space_group": "I4/m", "property": "plasma frequency and Fermi velocity", "method": {"name": "r²SCAN", "program": "The DFT code and BoltzTraP2 26.3.1", "known_error": "In our tests on 28 metals, its plasma frequencies missed the measured ones by 13% in the median and were mostly too high, most of all in the magnets Fe and FeSn, at 1.7 and 2.6 times the measured."}, "notes": ["BoltzTraP2 interpolated the bands from 1290 irreducible k-points. The sums over the Fermi surface are at 300 K, without spin–orbit coupling. The plasma frequency is Drude's, unscreened. All electrons are taken to have one mean free path λ, which isn't calculated. Correlations that make electrons heavier are left out.", "These are the figures of the magnetic order that is given, and can change much with that order.", "The remaining notes are on the crystal's structure and ground state.", "r²SCAN can give a metal moments that are too large, or that the real one lacks, and can choose the wrong order."], "structure": {"cell": {"a": 6.965, "c": 3.164}, "sites": [["W", "8h", 0.1994, 0.3963, 0], ["Mn", "2a", 0, 0, 0]], "relaxed_in": "r²SCAN", "starting_structure": "a calculated one from the Alexandria database"}, "values": {"plasma_frequency_eV": 3.74, "rms_fermi_velocity_1e5_m_per_s": 3.02, "resistivity_times_mean_free_path_1e-16_ohm_m2": 12.8, "lowest_plasma_frequency_eV": 3.66, "highest_plasma_frequency_eV": 3.91, "resistivity_times_mean_free_path_along_best_axis_1e-16_ohm_m2": 10.8, "resistivity_times_mean_free_path_along_worst_axis_1e-16_ohm_m2": 14.1}, "ground_state": {"method": "r²SCAN", "program": "dft", "energy_above_hull_meV_per_atom": 136, "magnetic_order": "antiferromagnetic"}, "notes_on_the_results": {"notes": ["The plasma frequency is 3.66 eV in the ab plane and 3.91 along c, with a root mean square of 3.74. On their own k-mesh, these sums have 0.90 states per eV and atom at the Fermi level.", "The resistivity times λ is 14.1 × 10⁻¹⁶ Ω m² in the ab plane and 10.8 along c, with a harmonic mean of 12.8."]}, "run_times": {"this_property": ["r²SCAN single point with band energies, 9 runs (10 atoms, 550 k-points, spin-polarised): from 13 s (bands at 430 k-points) to 49 s (bands at 320 k-points) on 16 vCPUs, summing to 4.1 min.", "BoltzTraP2, band interpolation and Boltzmann transport, 4 runs (10 atoms): from 5 s (18 bands, 77 irreducible k-points) to 14 s (20 bands, 1,290 irreducible k-points) on 4 vCPUs (AMD EPYC), summing to 31 s.", "Together these used 68 vCPU-minutes."]}}